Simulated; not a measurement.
{"material": "amorphous Be₀.₇Mg₀.₃O₁ on GaN", "family": "amorphous insulators on GaN and silicon carbide", "design": {"channel": "GaN", "host": "Be", "guest": "Mg", "share": 0.3, "nitrogen": 0}, "what": "one periodic stack of amorphous Be₀.₇Mg₀.₃O₁ and GaN(0001), with two interfaces", "formula": "Be54Ga120Mg23H18N120O86", "method": "Quenched from the melt with the learned potential PET-MAD, and partly relaxed in r²SCAN with the channel's inner planes held. The barriers use this stack's line-up, HSE06 edges for the channel, and dielectric-dependent PBE0 edges for the vibrating glass. The channel is two mirrored halves, whose backs are capped with hydrogen and face each other across a gap.", "check_against_measurements": {"summary": "Barriers for holes were compared with 18 photoemission values from three groups, mostly of simple oxides on GaN. A change of insulator within one group's values was 0.63 eV off, against 1.03 eV for predicting no change, but among the metal oxides alone it was hardly better than predicting no change. Barriers for electrons failed the same check (1.6 eV off, no better than no change), and oxynitrides, the interface's own dipole and the other properties are unchecked.", "properties": {"barrier for holes": {"bar": "missed, with an error in a change of 0.63 eV, where 0.5 was allowed and predicting no change gives 1.03", "least_change_taken_as_resolved": "0.65 eV"}}, "failed": {"barrier for electrons": "an error in a change of 1.63 eV, against a bar of 0.50 and 1.60 for predicting no change"}}, "known_limit": "Against 12 measured cases on GaN and SiC, ten of this method's conduction edges were within about 0.8 eV, as often high as low. MgO's was about 3 eV too low, and that of an oxide of Al and Ti 1.5 eV too high. So a change in the barrier for electrons between insulators was no better than predicting none.", "caveats": ["By our own rule, a cell is partly crystallised if its cations' strongest Bragg peak is over half a perfect crystal's. Glassy ones have 0.15 to 0.4 of it, and some lie between.", "The hybrid's gaps of these glasses can miss those of real films by about 2 eV either way. Silica's is 9.9 eV against a measured 8.9 (Afanas'ev and Stesmans, 2000), and MgO's barriers on GaN are 2.3 eV for holes and 0.1 for electrons, against a measured 1.2 and 2.8 (Supardan and colleagues, 2019)."], "quench_ps": 15.0, "partly_crystallised": false, "strongest_bragg_peak_of_the_cations": 0.213, "barriers_ev": {"electrons": 2.059, "holes": 2.152}, "r2scan_gap_at_one_k_point_ev": 2.126, "largest_force_left_ev_angstrom": 0.075, "structure_from_learned_potential": {"lattice_angstrom": [[9.567, 5.524, 0.0], [-9.567, 5.524, 0.0], [0.0, 0.0, 45.086]], "sites_fractional": [["Ga", 0.0028, 0.5055, 0.6216], ["Ga", 0.1707, 0.8345, 0.6231], ["Ga", 0.0022, 0.0015, 0.6234], ["Ga", 0.1666, 0.3358, 0.6221], ["Ga", 0.334, 0.6624, 0.6228], ["Ga", 0.344, 0.1722, 0.6247], ["Ga", 0.5053, 0.5018, 0.6189], ["Ga", 0.6673, 0.8355, 0.6222], ["Ga", 0.5044, 0.0036, 0.6243], ["Ga", 0.6735, 0.3376, 0.6212], ["Ga", 0.8347, 0.6724, 0.6221], ["Ga", 0.8365, 0.1665, 0.6209], ["N", 0.171, 0.6681, 0.6079], ["N", 0.3389, 0.0042, 0.6096], ["N", 0.1737, 0.1693, 0.6102], ["N", 0.3339, 0.4973, 0.6069], ["N", 0.4976, 0.8342, 0.6091], ["N", 0.5053, 0.3329, 0.6074], ["N", 0.6702, 0.6733, 0.6068], ["N", 0.8361, 0.0006, 0.6076], ["N", 0.6698, 0.1679, 0.608], ["N", 0.8368, 0.5047, 0.6077], ["N", 0.0044, 0.8379, 0.6083], ["N", 0.9995, 0.3358, 0.6074], ["Ga", 0.1675, 0.6671, 0.5649], ["Ga", 0.3343, 0.0006, 0.5657], ["Ga", 0.168, 0.1669, 0.5658], ["Ga", 0.3328, 0.4997, 0.5643], ["Ga", 0.4992, 0.8335, 0.5653], ["Ga", 0.5001, 0.3323, 0.5644], ["Ga", 0.6679, 0.6683, 0.5642], ["Ga", 0.8339, 0.9997, 0.5646], ["Ga", 0.6667, 0.1664, 0.5648], ["Ga", 0.8339, 0.5008, 0.5646], ["Ga", 0.0008, 0.8342, 0.5652], ["Ga", 0.9999, 0.3338, 0.5645], ["N", 0.0, 0.5, 0.5505], ["N", 0.1667, 0.8333, 0.5505], ["N", 0.0, 0.0, 0.5505], ["N", 0.1667, 0.3333, 0.5505], ["N", 0.3333, 0.6667, 0.5505], ["N", 0.3333, 0.1667, 0.5505], ["N", 0.5, 0.5, 0.5505], ["N", 0.6667, 0.8333, 0.5505], ["N", 0.5, 0.0, 0.5505], ["N", 0.6667, 0.3333, 0.5505], ["N", 0.8333, 0.6667, 0.5505], ["N", 0.8333, 0.1667, 0.5505], ["Ga", 0.0, 0.5, 0.5071], ["Ga", 0.1667, 0.8333, 0.5071], ["Ga", 0.0, 0.0, 0.5071], ["Ga", 0.1667, 0.3333, 0.5071], ["Ga", 0.3333, 0.6667, 0.5071], ["Ga", 0.3333, 0.1667, 0.5071], ["Ga", 0.5, 0.5, 0.5071], ["Ga", 0.6667, 0.8333, 0.5071], ["Ga", 0.5, 0.0, 0.5071], ["Ga", 0.6667, 0.3333, 0.5071], ["Ga", 0.8333, 0.6667, 0.5071], ["Ga", 0.8333, 0.1667, 0.5071], ["N", 0.1667, 0.6667, 0.4929], ["N", 0.3333, 1.0, 0.4929], ["N", 0.1667, 0.1667, 0.4929], ["N", 0.3333, 0.5, 0.4929], ["N", 0.5, 0.8333, 0.4929], ["N", 0.5, 0.3333, 0.4929], ["N", 0.6667, 0.6667, 0.4929], ["N", 0.8333, 1.0, 0.4929], ["N", 0.6667, 0.1667, 0.4929], ["N", 0.8333, 0.5, 0.4929], ["N", 0.0, 0.8333, 0.4929], ["N", 1.0, 0.3333, 0.4929], ["Ga", 0.1667, 0.6667, 0.4495], ["Ga", 0.3333, 1.0, 0.4495], ["Ga", 0.1667, 0.1667, 0.4495], ["Ga", 0.3333, 0.5, 0.4495], ["Ga", 0.5, 0.8333, 0.4495], ["Ga", 0.5, 0.3333, 0.4495], ["Ga", 0.6667, 0.6667, 0.4495], ["Ga", 0.8333, 1.0, 0.4495], ["Ga", 0.6667, 0.1667, 0.4495], ["Ga", 0.8333, 0.5, 0.4495], ["Ga", 0.0, 0.8333, 0.4495], ["Ga", 1.0, 0.3333, 0.4495], ["N", 0.0, 0.5, 0.4353], ["N", 0.1667, 0.8333, 0.4353], ["N", 0.0, 0.0, 0.4353], ["N", 0.1667, 0.3333, 0.4353], ["N", 0.3333, 0.6667, 0.4353], ["N", 0.3333, 0.1667, 0.4353], ["N", 0.5, 0.5, 0.4353], ["N", 0.6667, 0.8333, 0.4353], ["N", 0.5, 0.0, 0.4353], ["N", 0.6667, 0.3333, 0.4353], ["N", 0.8333, 0.6667, 0.4353], ["N", 0.8333, 0.1667, 0.4353], ["Ga", 0.0, 0.5, 0.3919], ["Ga", 0.1667, 0.8333, 0.3919], ["Ga", 0.0, 0.0, 0.3919], ["Ga", 0.1667, 0.3333, 0.3919], ["Ga", 0.3333, 0.6667, 0.3919], ["Ga", 0.3333, 0.1667, 0.3919], ["Ga", 0.5, 0.5, 0.3919], ["Ga", 0.6667, 0.8333, 0.3919], ["Ga", 0.5, 0.0, 0.3919], ["Ga", 0.6667, 0.3333, 0.3919], ["Ga", 0.8333, 0.6667, 0.3919], ["Ga", 0.8333, 0.1667, 0.3919], ["N", 0.1667, 0.6667, 0.3777], ["N", 0.3333, 1.0, 0.3777], ["N", 0.1667, 0.1667, 0.3777], ["N", 0.3333, 0.5, 0.3777], ["N", 0.5, 0.8333, 0.3777], ["N", 0.5, 0.3333, 0.3777], ["N", 0.6667, 0.6667, 0.3777], ["N", 0.8333, 1.0, 0.3777], ["N", 0.6667, 0.1667, 0.3777], ["N", 0.8333, 0.5, 0.3777], ["N", 0.0, 0.8333, 0.3777], ["N", 1.0, 0.3333, 0.3777], ["H", 0.3333, 1.0, 0.3551], ["H", 0.1667, 0.1667, 0.3551], ["H", 0.3333, 0.5, 0.3551], ["H", 0.5, 0.8333, 0.3551], ["H", 0.6667, 0.6667, 0.3551], ["H", 0.6667, 0.1667, 0.3551], ["H", 0.8333, 0.5, 0.3551], ["H", 0.0, 0.8333, 0.3551], ["H", 1.0, 0.3333, 0.3551], ["Ga", 0.0004, 0.5003, 0.0028], ["Ga", 0.171, 0.8292, 0.9995], ["Ga", 0.9949, 0.9886, 0.9985], ["Ga", 0.1641, 0.3272, 0.9992], ["Ga", 0.3307, 0.6605, 0.0004], ["Ga", 0.3348, 0.1666, 0.9988], ["Ga", 0.4972, 0.4939, 0.0008], ["Ga", 0.6645, 0.827, 0.0007], ["Ga", 0.4987, 0.9978, 0.0003], ["Ga", 0.668, 0.3294, 0.0005], ["Ga", 0.8321, 0.6589, 0.0005], ["Ga", 0.8256, 0.1567, 0.0025], ["N", 0.167, 0.6639, 0.0157], ["N", 0.3323, 1.0, 0.0138], ["N", 0.1636, 0.1591, 0.013], ["N", 0.3305, 0.4929, 0.0145], ["N", 0.4973, 0.8296, 0.0139], ["N", 0.5011, 0.3295, 0.0142], ["N", 0.6652, 0.6609, 0.0141], ["N", 0.8334, 0.9943, 0.0147], ["N", 0.6634, 0.1622, 0.0156], ["N", 0.8312, 0.4939, 0.0156], ["N", 0.001, 0.8261, 0.0134], ["N", 0.9959, 0.3278, 0.0135], ["Ga", 0.1672, 0.6671, 0.0582], ["Ga", 0.3331, 0.0004, 0.0572], ["Ga", 0.1664, 0.1654, 0.0567], ["Ga", 0.3328, 0.499, 0.0576], ["Ga", 0.4996, 0.8331, 0.0574], ["Ga", 0.5, 0.3325, 0.0575], ["Ga", 0.6665, 0.6659, 0.0576], ["Ga", 0.834, 0.9991, 0.0578], ["Ga", 0.6659, 0.1663, 0.0583], ["Ga", 0.8327, 0.4991, 0.0583], ["Ga", 0.0006, 0.8326, 0.057], ["Ga", 0.0, 0.3326, 0.0575], ["N", 0.0, 0.5, 0.0718], ["N", 0.1667, 0.8333, 0.0718], ["N", 0.0, 0.0, 0.0718], ["N", 0.1667, 0.3333, 0.0718], ["N", 0.3333, 0.6667, 0.0718], ["N", 0.3333, 0.1667, 0.0718], ["N", 0.5, 0.5, 0.0718], ["N", 0.6667, 0.8333, 0.0718], ["N", 0.5, 0.0, 0.0718], ["N", 0.6667, 0.3333, 0.0718], ["N", 0.8333, 0.6667, 0.0718], ["N", 0.8333, 0.1667, 0.0718], ["Ga", 0.0, 0.5, 0.1152], ["Ga", 0.1667, 0.8333, 0.1152], ["Ga", 0.0, 0.0, 0.1152], ["Ga", 0.1667, 0.3333, 0.1152], ["Ga", 0.3333, 0.6667, 0.1152], ["Ga", 0.3333, 0.1667, 0.1152], ["Ga", 0.5, 0.5, 0.1152], ["Ga", 0.6667, 0.8333, 0.1152], ["Ga", 0.5, 0.0, 0.1152], ["Ga", 0.6667, 0.3333, 0.1152], ["Ga", 0.8333, 0.6667, 0.1152], ["Ga", 0.8333, 0.1667, 0.1152], ["N", 0.1667, 0.6667, 0.1294], ["N", 0.3333, 1.0, 0.1294], ["N", 0.1667, 0.1667, 0.1294], ["N", 0.3333, 0.5, 0.1294], ["N", 0.5, 0.8333, 0.1294], ["N", 0.5, 0.3333, 0.1294], ["N", 0.6667, 0.6667, 0.1294], ["N", 0.8333, 1.0, 0.1294], ["N", 0.6667, 0.1667, 0.1294], ["N", 0.8333, 0.5, 0.1294], ["N", 0.0, 0.8333, 0.1294], ["N", 1.0, 0.3333, 0.1294], ["Ga", 0.1667, 0.6667, 0.1728], ["Ga", 0.3333, 1.0, 0.1728], ["Ga", 0.1667, 0.1667, 0.1728], ["Ga", 0.3333, 0.5, 0.1728], ["Ga", 0.5, 0.8333, 0.1728], ["Ga", 0.5, 0.3333, 0.1728], ["Ga", 0.6667, 0.6667, 0.1728], ["Ga", 0.8333, 1.0, 0.1728], ["Ga", 0.6667, 0.1667, 0.1728], ["Ga", 0.8333, 0.5, 0.1728], ["Ga", 0.0, 0.8333, 0.1728], ["Ga", 1.0, 0.3333, 0.1728], ["N", 0.0, 0.5, 0.187], ["N", 0.1667, 0.8333, 0.187], ["N", 0.0, 0.0, 0.187], ["N", 0.1667, 0.3333, 0.187], ["N", 0.3333, 0.6667, 0.187], ["N", 0.3333, 0.1667, 0.187], ["N", 0.5, 0.5, 0.187], ["N", 0.6667, 0.8333, 0.187], ["N", 0.5, 0.0, 0.187], ["N", 0.6667, 0.3333, 0.187], ["N", 0.8333, 0.6667, 0.187], ["N", 0.8333, 0.1667, 0.187], ["Ga", 0.0, 0.5, 0.2304], ["Ga", 0.1667, 0.8333, 0.2304], ["Ga", 0.0, 0.0, 0.2304], ["Ga", 0.1667, 0.3333, 0.2304], ["Ga", 0.3333, 0.6667, 0.2304], ["Ga", 0.3333, 0.1667, 0.2304], ["Ga", 0.5, 0.5, 0.2304], ["Ga", 0.6667, 0.8333, 0.2304], ["Ga", 0.5, 0.0, 0.2304], ["Ga", 0.6667, 0.3333, 0.2304], ["Ga", 0.8333, 0.6667, 0.2304], ["Ga", 0.8333, 0.1667, 0.2304], ["N", 0.1667, 0.6667, 0.2446], ["N", 0.3333, 1.0, 0.2446], ["N", 0.1667, 0.1667, 0.2446], ["N", 0.3333, 0.5, 0.2446], ["N", 0.5, 0.8333, 0.2446], ["N", 0.5, 0.3333, 0.2446], ["N", 0.6667, 0.6667, 0.2446], ["N", 0.8333, 1.0, 0.2446], ["N", 0.6667, 0.1667, 0.2446], ["N", 0.8333, 0.5, 0.2446], ["N", 0.0, 0.8333, 0.2446], ["N", 1.0, 0.3333, 0.2446], ["H", 0.3333, 1.0, 0.2672], ["H", 0.1667, 0.1667, 0.2672], ["H", 0.3333, 0.5, 0.2672], ["H", 0.5, 0.8333, 0.2672], ["H", 0.6667, 0.6667, 0.2672], ["H", 0.6667, 0.1667, 0.2672], ["H", 0.8333, 0.5, 0.2672], ["H", 0.0, 0.8333, 0.2672], ["H", 1.0, 0.3333, 0.2672], ["O", 0.658, 0.9949, 0.7095], ["Mg", 0.6753, 0.5069, 0.6814], ["O", 0.0114, 0.511, 0.6637], ["O", 0.9601, 0.3139, 0.8172], ["Mg", 0.408, 0.0182, 0.7996], ["Be", 0.647, 0.5224, 0.8297], ["O", 0.558, 0.3876, 0.8104], ["O", 0.1164, 0.4975, 0.8618], ["O", 0.3589, 0.7579, 0.7554], ["O", 0.7834, 0.6463, 0.8189], ["Mg", 0.2385, 0.9659, 0.6932], ["O", 0.5661, 0.3876, 0.9159], ["O", 0.0919, 0.3498, 0.7579], ["Be", 0.9884, 0.1668, 0.6744], ["Be", 0.7897, 0.9638, 0.8497], ["O", 0.0161, 0.0631, 0.8021], ["O", 0.8302, 0.6698, 0.6622], ["O", 0.5524, 0.0526, 0.6657], ["O", 0.2467, 0.5633, 0.8002], ["Be", 0.9316, 0.6608, 0.8303], ["O", 0.2951, 0.3366, 0.7891], ["Be", 0.4896, 0.2524, 0.7296], ["O", 0.6029, 0.1859, 0.8101], ["O", 0.0371, 0.2016, 0.7078], ["Be", 0.7246, 0.9882, 0.9472], ["Be", 0.3167, 0.0855, 0.7508], ["O", 0.4984, 0.2573, 0.8651], ["O", 0.4521, 0.2142, 0.7658], ["O", 0.1143, 0.33, 0.6617], ["Be", 0.9977, 0.9488, 0.8236], ["Be", 0.3547, 0.9505, 0.9456], ["Be", 0.5325, 0.6616, 0.8765], ["O", 0.1987, 0.7979, 0.8657], ["Be", 0.6555, 0.9625, 0.8834], ["Mg", 0.7936, 0.7398, 0.8702], ["O", 0.1655, 0.6354, 0.9134], ["Be", 0.0983, 0.281, 0.8999], ["O", 0.1935, 0.0228, 0.8675], ["O", 0.509, 0.939, 0.872], ["Mg", 0.7636, 0.1657, 0.8254], ["O", 0.9976, 0.9724, 0.9578], ["Be", 0.6796, 0.4893, 0.741], ["O", 0.2478, 0.3517, 0.8457], ["Be", 0.736, 0.2914, 0.7333], ["Mg", 0.2983, 0.2109, 0.8535], ["Be", 0.6547, 0.1626, 0.9472], ["Be", 0.0439, 0.4446, 0.7324], ["O", 0.5296, 0.6563, 0.912], ["Be", 0.976, 0.2176, 0.7374], ["O", 0.3934, 0.6286, 0.8578], ["O", 0.3139, 0.6007, 0.6623], ["Mg", 0.3745, 0.5098, 0.8181], ["Be", 0.8446, 0.4837, 0.879], ["O", 0.3878, 0.1793, 0.6668], ["Be", 0.5524, 0.3994, 0.8812], ["O", 0.0173, 0.5917, 0.8171], ["O", 0.796, 0.8679, 0.7087], ["O", 0.1616, 0.4877, 0.7076], ["Mg", 0.3402, 0.7979, 0.892], ["O", 0.0572, 0.8802, 0.9087], ["O", 0.3764, 0.925, 0.7131], ["O", 0.3428, 0.9747, 0.9122], ["O", 0.2206, 0.82, 0.9601], ["Be", 0.7763, 0.9861, 0.7252], ["O", 0.5061, 0.0281, 0.9593], ["O", 0.6791, 0.8427, 0.9608], ["O", 0.1692, 0.8243, 0.6628], ["Be", 0.3429, 0.2485, 0.6928], ["O", 0.5464, 0.4108, 0.7193], ["Be", 0.1843, 0.659, 0.9484], ["Be", 0.163, 0.8926, 0.848], ["Be", 0.2539, 0.4726, 0.8658], ["O", 0.9956, 0.0283, 0.6641], ["O", 0.6601, 0.5953, 0.7617], ["Be", 0.9396, 0.8644, 0.9313], ["Be", 0.5303, 0.6074, 0.7671], ["O", 0.5264, 0.6962, 0.7951], ["Mg", 0.3482, 0.6504, 0.7208], ["O", 0.835, 0.1541, 0.6633], ["Be", 0.6779, 0.8346, 0.7962], ["O", 0.8351, 0.359, 0.8627], ["Be", 0.4221, 0.5483, 0.6743], ["Be", 0.3349, 0.8711, 0.744], ["O", 0.2685, 0.9399, 0.7651], ["O", 0.8252, 0.6236, 0.9606], ["O", 0.4891, 0.4753, 0.9595], ["Be", 0.7912, 0.689, 0.7844], ["Be", 0.2542, 0.4062, 0.7639], ["Be", 0.911, 0.5775, 0.7474], ["O", 0.7916, 0.1428, 0.9604], ["Mg", 0.863, 0.7679, 0.7337], ["Mg", 0.1025, 0.7651, 0.7844], ["O", 0.7187, 0.3786, 0.7591], ["Mg", 0.5123, 0.1058, 0.8878], ["O", 0.6596, 0.8169, 0.8652], ["Be", 0.0494, 0.0099, 0.8815], ["O", 0.3242, 0.3796, 0.6966], ["Be", 0.6833, 0.0156, 0.6739], ["Be", 0.8851, 0.537, 0.9472], ["O", 0.0399, 0.563, 0.7511], ["Be", 0.9466, 0.9219, 0.6902], ["O", 0.8015, 0.8422, 0.7793], ["O", 0.8684, 0.0729, 0.7519], ["Be", 0.663, 0.8034, 0.9231], ["Be", 0.3898, 0.2699, 0.7933], ["Be", 0.5152, 0.2438, 0.8295], ["Be", 0.6932, 0.3522, 0.9234], ["Be", 0.1146, 0.485, 0.897], ["Mg", 0.1073, 0.2617, 0.8105], ["Be", 0.5521, 0.1965, 0.6754], ["O", 0.6847, 0.211, 0.9116], ["Mg", 0.2085, 0.6631, 0.8349], ["O", 0.6539, 0.8655, 0.6619], ["O", 0.0587, 0.8454, 0.8222], ["O", 0.8412, 0.4928, 0.9141], ["Be", 0.8254, 0.2392, 0.8865], ["Be", 0.9032, 0.0034, 0.7778], ["Be", 0.5325, 0.0236, 0.7057], ["O", 0.5151, 0.6474, 0.7021], ["Be", 0.21, 0.9539, 0.8968], ["Mg", 0.9708, 0.3202, 0.9476], ["Be", 0.4497, 0.4823, 0.719], ["O", 0.6764, 0.3147, 0.9593], ["Mg", 0.3591, 0.5273, 0.9353], ["O", 0.5889, 0.1973, 0.714], ["O", 0.8815, 0.3186, 0.7234], ["O", 0.8972, 0.6305, 0.8658], ["Be", 0.3595, 0.7137, 0.7876], ["O", 0.3184, 0.1467, 0.7201], ["O", 0.3444, 0.1936, 0.957], ["O", 0.3526, 0.149, 0.8178], ["O", 0.1378, 0.307, 0.9586], ["O", 0.8213, 0.5704, 0.7186], ["O", 0.785, 0.0966, 0.8667], ["O", 0.3, 0.6299, 0.9608], ["O", 0.0309, 0.8669, 0.7071], ["O", 0.0042, 0.5139, 0.9609], ["O", 0.3923, 0.5198, 0.7483], ["Mg", 0.9938, 0.6911, 0.6826], ["O", 0.0985, 0.1449, 0.9006], ["Be", 0.1511, 0.5038, 0.6727], ["O", 0.9778, 0.3169, 0.9047], ["O", 0.9226, 0.6993, 0.7674], ["Mg", 0.6646, 0.5926, 0.9337], ["Be", 0.9757, 0.4204, 0.8424], ["Mg", 0.0468, 0.4685, 0.7875], ["O", 0.9285, 0.9449, 0.8555], ["Be", 0.1663, 0.3435, 0.697], ["O", 0.5208, 0.5089, 0.6586], ["O", 0.6787, 0.9498, 0.916], ["Be", 0.4692, 0.3341, 0.9456], ["Mg", 0.8549, 0.3316, 0.68], ["O", 0.7084, 0.9576, 0.8176], ["Mg", 0.0433, 0.7, 0.8957], ["Mg", 0.5163, 0.8308, 0.8373], ["Be", 0.6097, 0.3003, 0.7848], ["O", 0.7949, 0.7781, 0.9157], ["O", 0.2325, 0.4324, 0.901], ["Mg", 0.1532, 0.1467, 0.9424], ["O", 0.3663, 0.8282, 0.8121], ["O", 0.5963, 0.5369, 0.8631], ["Be", 0.6478, 0.7892, 0.6912], ["O", 0.683, 0.3379, 0.6635]]}, "structure_after_r2scan": {"lattice_angstrom": [[9.567, 5.524, 0.0], [-9.567, 5.524, 0.0], [0.0, 0.0, 45.086]], "sites_fractional": [["Ga", 0.0033, 0.5081, 0.621], ["Ga", 0.1706, 0.8368, 0.6232], ["Ga", 0.0016, 0.0033, 0.6234], ["Ga", 0.1661, 0.3375, 0.6221], ["Ga", 0.3341, 0.6647, 0.6226], ["Ga", 0.3424, 0.174, 0.6246], ["Ga", 0.5046, 0.504, 0.619], ["Ga", 0.6669, 0.8376, 0.6224], ["Ga", 0.5042, 0.006, 0.6243], ["Ga", 0.6719, 0.3395, 0.6207], ["Ga", 0.8344, 0.674, 0.6217], ["Ga", 0.8362, 0.1677, 0.6207], ["N", 0.1715, 0.671, 0.6078], ["N", 0.3388, 0.0064, 0.6096], ["N", 0.1727, 0.1711, 0.6101], ["N", 0.3334, 0.4992, 0.6069], ["N", 0.4977, 0.8365, 0.6091], ["N", 0.5039, 0.335, 0.6073], ["N", 0.6697, 0.6753, 0.6068], ["N", 0.8358, 0.002, 0.6076], ["N", 0.6698, 0.1699, 0.6079], ["N", 0.8364, 0.5063, 0.6074], ["N", 0.0045, 0.84, 0.6083], ["N", 0.9996, 0.3374, 0.6073], ["Ga", 0.1677, 0.6676, 0.5648], ["Ga", 0.3344, 0.001, 0.5658], ["Ga", 0.1679, 0.1672, 0.5658], ["Ga", 0.3327, 0.4998, 0.5643], ["Ga", 0.4993, 0.8338, 0.5654], ["Ga", 0.4999, 0.3326, 0.5644], ["Ga", 0.6678, 0.6686, 0.5642], ["Ga", 0.8338, 0.9997, 0.5647], ["Ga", 0.6667, 0.1666, 0.5648], ["Ga", 0.8339, 0.501, 0.5644], ["Ga", 0.0008, 0.8346, 0.5652], ["Ga", 0.9999, 0.3339, 0.5644], ["N", 0.0, 0.5, 0.5505], ["N", 0.1667, 0.8333, 0.5505], ["N", 0.0, 0.0, 0.5505], ["N", 0.1667, 0.3333, 0.5505], ["N", 0.3333, 0.6667, 0.5505], ["N", 0.3333, 0.1667, 0.5505], ["N", 0.5, 0.5, 0.5505], ["N", 0.6667, 0.8333, 0.5505], ["N", 0.5, 0.0, 0.5505], ["N", 0.6667, 0.3333, 0.5505], ["N", 0.8333, 0.6667, 0.5505], ["N", 0.8333, 0.1667, 0.5505], ["Ga", 0.0, 0.5, 0.5071], ["Ga", 0.1667, 0.8333, 0.5071], ["Ga", 0.0, 0.0, 0.5071], ["Ga", 0.1667, 0.3333, 0.5071], ["Ga", 0.3333, 0.6667, 0.5071], ["Ga", 0.3333, 0.1667, 0.5071], ["Ga", 0.5, 0.5, 0.5071], ["Ga", 0.6667, 0.8333, 0.5071], ["Ga", 0.5, 0.0, 0.5071], ["Ga", 0.6667, 0.3333, 0.5071], ["Ga", 0.8333, 0.6667, 0.5071], ["Ga", 0.8333, 0.1667, 0.5071], ["N", 0.1667, 0.6667, 0.4929], ["N", 0.3333, 1.0, 0.4929], ["N", 0.1667, 0.1667, 0.4929], ["N", 0.3333, 0.5, 0.4929], ["N", 0.5, 0.8333, 0.4929], ["N", 0.5, 0.3333, 0.4929], ["N", 0.6667, 0.6667, 0.4929], ["N", 0.8333, 1.0, 0.4929], ["N", 0.6667, 0.1667, 0.4929], ["N", 0.8333, 0.5, 0.4929], ["N", 0.0, 0.8333, 0.4929], ["N", 1.0, 0.3333, 0.4929], ["Ga", 0.1667, 0.6667, 0.4495], ["Ga", 0.3333, 1.0, 0.4495], ["Ga", 0.1667, 0.1667, 0.4495], ["Ga", 0.3333, 0.5, 0.4495], ["Ga", 0.5, 0.8333, 0.4495], ["Ga", 0.5, 0.3333, 0.4495], ["Ga", 0.6667, 0.6667, 0.4495], ["Ga", 0.8333, 1.0, 0.4495], ["Ga", 0.6667, 0.1667, 0.4495], ["Ga", 0.8333, 0.5, 0.4495], ["Ga", 0.0, 0.8333, 0.4495], ["Ga", 1.0, 0.3333, 0.4495], ["N", 0.0, 0.5, 0.4353], ["N", 0.1667, 0.8333, 0.4353], ["N", 0.0, 0.0, 0.4353], ["N", 0.1667, 0.3333, 0.4353], ["N", 0.3333, 0.6667, 0.4353], ["N", 0.3333, 0.1667, 0.4353], ["N", 0.5, 0.5, 0.4353], ["N", 0.6667, 0.8333, 0.4353], ["N", 0.5, 0.0, 0.4353], ["N", 0.6667, 0.3333, 0.4353], ["N", 0.8333, 0.6667, 0.4353], ["N", 0.8333, 0.1667, 0.4353], ["Ga", 0.0, 0.5, 0.3919], ["Ga", 0.1667, 0.8333, 0.3919], ["Ga", 0.0, 0.0, 0.3919], ["Ga", 0.1667, 0.3333, 0.3919], ["Ga", 0.3333, 0.6667, 0.3919], ["Ga", 0.3333, 0.1667, 0.3919], ["Ga", 0.5, 0.5, 0.3919], ["Ga", 0.6667, 0.8333, 0.3919], ["Ga", 0.5, 0.0, 0.3919], ["Ga", 0.6667, 0.3333, 0.3919], ["Ga", 0.8333, 0.6667, 0.3919], ["Ga", 0.8333, 0.1667, 0.3919], ["N", 0.1667, 0.6667, 0.3777], ["N", 0.3333, 1.0, 0.3777], ["N", 0.1667, 0.1667, 0.3777], ["N", 0.3333, 0.5, 0.3777], ["N", 0.5, 0.8333, 0.3777], ["N", 0.5, 0.3333, 0.3777], ["N", 0.6667, 0.6667, 0.3777], ["N", 0.8333, 1.0, 0.3777], ["N", 0.6667, 0.1667, 0.3777], ["N", 0.8333, 0.5, 0.3777], ["N", 0.0, 0.8333, 0.3777], ["N", 1.0, 0.3333, 0.3777], ["H", 0.3333, 1.0, 0.3551], ["H", 0.1667, 0.1667, 0.3551], ["H", 0.3333, 0.5, 0.3551], ["H", 0.5, 0.8333, 0.3551], ["H", 0.6667, 0.6667, 0.3551], ["H", 0.6667, 0.1667, 0.3551], ["H", 0.8333, 0.5, 0.3551], ["H", 0.0, 0.8333, 0.3551], ["H", 1.0, 0.3333, 0.3551], ["Ga", 0.9994, 0.5025, 0.0027], ["Ga", 0.1702, 0.8304, 0.9995], ["Ga", 0.9934, 0.9889, 0.9988], ["Ga", 0.1628, 0.3285, 0.9993], ["Ga", 0.3295, 0.6616, 0.0003], ["Ga", 0.3333, 0.1677, 0.9988], ["Ga", 0.4962, 0.4951, 0.0007], ["Ga", 0.6637, 0.828, 0.0008], ["Ga", 0.498, 0.9993, 0.0003], ["Ga", 0.6681, 0.3308, 0.0005], ["Ga", 0.8309, 0.6603, 0.0004], ["Ga", 0.8246, 0.1574, 0.0025], ["N", 0.1663, 0.6651, 0.0158], ["N", 0.3318, 0.0013, 0.0138], ["N", 0.1625, 0.1602, 0.0131], ["N", 0.3298, 0.4941, 0.0144], ["N", 0.4966, 0.8309, 0.0138], ["N", 0.5006, 0.3305, 0.014], ["N", 0.6641, 0.6617, 0.0141], ["N", 0.8323, 0.9952, 0.0148], ["N", 0.6628, 0.1634, 0.0156], ["N", 0.8306, 0.4956, 0.0157], ["N", 0.0001, 0.8268, 0.0135], ["N", 0.9947, 0.3294, 0.0135], ["Ga", 0.1671, 0.6672, 0.0582], ["Ga", 0.333, 0.0006, 0.0572], ["Ga", 0.1662, 0.1656, 0.0568], ["Ga", 0.3327, 0.4992, 0.0575], ["Ga", 0.4994, 0.8332, 0.0573], ["Ga", 0.5, 0.3326, 0.0574], ["Ga", 0.6664, 0.666, 0.0575], ["Ga", 0.8338, 0.9992, 0.0578], ["Ga", 0.6657, 0.1664, 0.0582], ["Ga", 0.8327, 0.4995, 0.0582], ["Ga", 0.0005, 0.8326, 0.0571], ["Ga", 0.9998, 0.333, 0.0575], ["N", 0.0, 0.5, 0.0718], ["N", 0.1667, 0.8333, 0.0718], ["N", 0.0, 0.0, 0.0718], ["N", 0.1667, 0.3333, 0.0718], ["N", 0.3333, 0.6667, 0.0718], ["N", 0.3333, 0.1667, 0.0718], ["N", 0.5, 0.5, 0.0718], ["N", 0.6667, 0.8333, 0.0718], ["N", 0.5, 0.0, 0.0718], ["N", 0.6667, 0.3333, 0.0718], ["N", 0.8333, 0.6667, 0.0718], ["N", 0.8333, 0.1667, 0.0718], ["Ga", 0.0, 0.5, 0.1152], ["Ga", 0.1667, 0.8333, 0.1152], ["Ga", 0.0, 0.0, 0.1152], ["Ga", 0.1667, 0.3333, 0.1152], ["Ga", 0.3333, 0.6667, 0.1152], ["Ga", 0.3333, 0.1667, 0.1152], ["Ga", 0.5, 0.5, 0.1152], ["Ga", 0.6667, 0.8333, 0.1152], ["Ga", 0.5, 0.0, 0.1152], ["Ga", 0.6667, 0.3333, 0.1152], ["Ga", 0.8333, 0.6667, 0.1152], ["Ga", 0.8333, 0.1667, 0.1152], ["N", 0.1667, 0.6667, 0.1294], ["N", 0.3333, 1.0, 0.1294], ["N", 0.1667, 0.1667, 0.1294], ["N", 0.3333, 0.5, 0.1294], ["N", 0.5, 0.8333, 0.1294], ["N", 0.5, 0.3333, 0.1294], ["N", 0.6667, 0.6667, 0.1294], ["N", 0.8333, 1.0, 0.1294], ["N", 0.6667, 0.1667, 0.1294], ["N", 0.8333, 0.5, 0.1294], ["N", 0.0, 0.8333, 0.1294], ["N", 1.0, 0.3333, 0.1294], ["Ga", 0.1667, 0.6667, 0.1728], ["Ga", 0.3333, 1.0, 0.1728], ["Ga", 0.1667, 0.1667, 0.1728], ["Ga", 0.3333, 0.5, 0.1728], ["Ga", 0.5, 0.8333, 0.1728], ["Ga", 0.5, 0.3333, 0.1728], ["Ga", 0.6667, 0.6667, 0.1728], ["Ga", 0.8333, 1.0, 0.1728], ["Ga", 0.6667, 0.1667, 0.1728], ["Ga", 0.8333, 0.5, 0.1728], ["Ga", 0.0, 0.8333, 0.1728], ["Ga", 1.0, 0.3333, 0.1728], ["N", 0.0, 0.5, 0.187], ["N", 0.1667, 0.8333, 0.187], ["N", 0.0, 0.0, 0.187], ["N", 0.1667, 0.3333, 0.187], ["N", 0.3333, 0.6667, 0.187], ["N", 0.3333, 0.1667, 0.187], ["N", 0.5, 0.5, 0.187], ["N", 0.6667, 0.8333, 0.187], ["N", 0.5, 0.0, 0.187], ["N", 0.6667, 0.3333, 0.187], ["N", 0.8333, 0.6667, 0.187], ["N", 0.8333, 0.1667, 0.187], ["Ga", 0.0, 0.5, 0.2304], ["Ga", 0.1667, 0.8333, 0.2304], ["Ga", 0.0, 0.0, 0.2304], ["Ga", 0.1667, 0.3333, 0.2304], ["Ga", 0.3333, 0.6667, 0.2304], ["Ga", 0.3333, 0.1667, 0.2304], ["Ga", 0.5, 0.5, 0.2304], ["Ga", 0.6667, 0.8333, 0.2304], ["Ga", 0.5, 0.0, 0.2304], ["Ga", 0.6667, 0.3333, 0.2304], ["Ga", 0.8333, 0.6667, 0.2304], ["Ga", 0.8333, 0.1667, 0.2304], ["N", 0.1667, 0.6667, 0.2446], ["N", 0.3333, 1.0, 0.2446], ["N", 0.1667, 0.1667, 0.2446], ["N", 0.3333, 0.5, 0.2446], ["N", 0.5, 0.8333, 0.2446], ["N", 0.5, 0.3333, 0.2446], ["N", 0.6667, 0.6667, 0.2446], ["N", 0.8333, 1.0, 0.2446], ["N", 0.6667, 0.1667, 0.2446], ["N", 0.8333, 0.5, 0.2446], ["N", 0.0, 0.8333, 0.2446], ["N", 1.0, 0.3333, 0.2446], ["H", 0.3333, 1.0, 0.2672], ["H", 0.1667, 0.1667, 0.2672], ["H", 0.3333, 0.5, 0.2672], ["H", 0.5, 0.8333, 0.2672], ["H", 0.6667, 0.6667, 0.2672], ["H", 0.6667, 0.1667, 0.2672], ["H", 0.8333, 0.5, 0.2672], ["H", 0.0, 0.8333, 0.2672], ["H", 1.0, 0.3333, 0.2672], ["O", 0.6586, 0.0043, 0.7098], ["Mg", 0.6741, 0.5129, 0.6816], ["O", 0.0124, 0.5149, 0.6628], ["O", 0.9587, 0.3182, 0.8174], ["Mg", 0.4098, 0.0217, 0.7995], ["Be", 0.652, 0.5229, 0.8299], ["O", 0.567, 0.3888, 0.8107], ["O", 0.113, 0.4995, 0.8621], ["O", 0.3587, 0.7643, 0.7557], ["O", 0.785, 0.6519, 0.8191], ["Mg", 0.2376, 0.9735, 0.6934], ["O", 0.5596, 0.3838, 0.9163], ["O", 0.1, 0.338, 0.762], ["Be", 0.989, 0.1724, 0.6747], ["Be", 0.7884, 0.9676, 0.8506], ["O", 0.0167, 0.0698, 0.8028], ["O", 0.8293, 0.672, 0.6617], ["O", 0.5515, 0.0585, 0.6654], ["O", 0.2474, 0.5656, 0.7999], ["Be", 0.9347, 0.668, 0.8299], ["O", 0.3115, 0.3508, 0.7909], ["Be", 0.4886, 0.2597, 0.7299], ["O", 0.6042, 0.1855, 0.8098], ["O", 0.0405, 0.2062, 0.7085], ["Be", 0.7254, 0.9893, 0.9474], ["Be", 0.3171, 0.0935, 0.7512], ["O", 0.4982, 0.2572, 0.8651], ["O", 0.4541, 0.2207, 0.7657], ["O", 0.1142, 0.3329, 0.6619], ["Be", 0.9977, 0.9573, 0.8248], ["Be", 0.3526, 0.9549, 0.946], ["Be", 0.5276, 0.6733, 0.8778], ["O", 0.197, 0.8017, 0.8654], ["Be", 0.6529, 0.9668, 0.884], ["Mg", 0.7895, 0.7388, 0.8698], ["O", 0.1623, 0.6388, 0.9135], ["Be", 0.0944, 0.2838, 0.9007], ["O", 0.1919, 0.0297, 0.8685], ["O", 0.5068, 0.9424, 0.8726], ["Mg", 0.7631, 0.1675, 0.8255], ["O", 0.9924, 0.9727, 0.9582], ["Be", 0.6798, 0.4965, 0.7414], ["O", 0.2458, 0.3557, 0.8463], ["Be", 0.7329, 0.3019, 0.7316], ["Mg", 0.2986, 0.2153, 0.8526], ["Be", 0.6554, 0.1648, 0.9475], ["Be", 0.0264, 0.4555, 0.7274], ["O", 0.5265, 0.6595, 0.9125], ["Be", 0.0026, 0.2134, 0.7409], ["O", 0.3898, 0.6332, 0.8587], ["O", 0.3123, 0.6033, 0.662], ["Mg", 0.3769, 0.5177, 0.8197], ["Be", 0.8424, 0.4861, 0.8789], ["O", 0.3837, 0.1837, 0.6669], ["Be", 0.5511, 0.3982, 0.8812], ["O", 0.025, 0.6108, 0.8142], ["O", 0.7956, 0.8771, 0.7088], ["O", 0.1579, 0.4906, 0.7075], ["Mg", 0.3359, 0.8022, 0.892], ["O", 0.0541, 0.8828, 0.9093], ["O", 0.3754, 0.9325, 0.7134], ["O", 0.3397, 0.9789, 0.9126], ["O", 0.2194, 0.8229, 0.9601], ["Be", 0.7775, 0.9962, 0.7256], ["O", 0.5051, 0.0327, 0.9594], ["O", 0.6782, 0.8432, 0.961], ["O", 0.1672, 0.8308, 0.6629], ["Be", 0.341, 0.2546, 0.6931], ["O", 0.5468, 0.4182, 0.7194], ["Be", 0.1804, 0.6612, 0.9485], ["Be", 0.1629, 0.9002, 0.8487], ["Be", 0.2515, 0.4748, 0.8665], ["O", 0.9949, 0.034, 0.664], ["O", 0.66, 0.6005, 0.7622], ["Be", 0.9353, 0.8644, 0.9316], ["Be", 0.5302, 0.6109, 0.7683], ["O", 0.5282, 0.6995, 0.7964], ["Mg", 0.3451, 0.6516, 0.722], ["O", 0.8348, 0.1587, 0.6631], ["Be", 0.6782, 0.8367, 0.7973], ["O", 0.8321, 0.3588, 0.8633], ["Be", 0.4209, 0.5529, 0.6745], ["Be", 0.3332, 0.8769, 0.7442], ["O", 0.2691, 0.9475, 0.7652], ["O", 0.8224, 0.6255, 0.9604], ["O", 0.4851, 0.4768, 0.9593], ["Be", 0.7922, 0.6944, 0.7847], ["Be", 0.2632, 0.4148, 0.7662], ["Be", 0.9119, 0.5875, 0.7473], ["O", 0.7905, 0.143, 0.9605], ["Mg", 0.8623, 0.7786, 0.7345], ["Mg", 0.1028, 0.78, 0.7856], ["O", 0.7188, 0.3847, 0.7586], ["Mg", 0.5082, 0.1079, 0.8884], ["O", 0.6561, 0.8191, 0.8655], ["Be", 0.0452, 0.0148, 0.8818], ["O", 0.3249, 0.3878, 0.697], ["Be", 0.6823, 0.0222, 0.674], ["Be", 0.8777, 0.5337, 0.9475], ["O", 0.0362, 0.5643, 0.7498], ["Be", 0.9462, 0.9309, 0.6906], ["O", 0.8007, 0.8469, 0.7796], ["O", 0.8729, 0.0779, 0.7525], ["Be", 0.6622, 0.805, 0.9234], ["Be", 0.3984, 0.2777, 0.794], ["Be", 0.5185, 0.2446, 0.8297], ["Be", 0.6895, 0.3522, 0.9236], ["Be", 0.1116, 0.4884, 0.8975], ["Mg", 0.1095, 0.2709, 0.8084], ["Be", 0.5485, 0.2012, 0.6754], ["O", 0.6813, 0.2111, 0.9119], ["Mg", 0.2038, 0.6656, 0.8347], ["O", 0.6537, 0.8719, 0.6619], ["O", 0.0592, 0.8566, 0.8231], ["O", 0.8341, 0.4939, 0.914], ["Be", 0.8206, 0.2398, 0.8875], ["Be", 0.9002, 0.0075, 0.7794], ["Be", 0.5315, 0.031, 0.7062], ["O", 0.5143, 0.6544, 0.7022], ["Be", 0.2072, 0.9626, 0.8981], ["Mg", 0.9687, 0.3228, 0.9482], ["Be", 0.4508, 0.4895, 0.7195], ["O", 0.6863, 0.3208, 0.9595], ["Mg", 0.3563, 0.5308, 0.9355], ["O", 0.5844, 0.2036, 0.7134], ["O", 0.8748, 0.3375, 0.7194], ["O", 0.8992, 0.6325, 0.8654], ["Be", 0.3559, 0.7182, 0.7879], ["O", 0.3163, 0.155, 0.7205], ["O", 0.3393, 0.1944, 0.957], ["O", 0.3558, 0.1527, 0.8178], ["O", 0.1342, 0.3081, 0.9589], ["O", 0.8205, 0.5817, 0.7188], ["O", 0.782, 0.0992, 0.8673], ["O", 0.2959, 0.631, 0.9608], ["O", 0.0302, 0.8755, 0.7072], ["O", 0.0019, 0.5167, 0.9608], ["O", 0.3943, 0.5273, 0.7487], ["Mg", 0.9919, 0.6993, 0.6831], ["O", 0.0901, 0.146, 0.9017], ["Be", 0.1502, 0.5067, 0.6723], ["O", 0.9746, 0.3207, 0.9053], ["O", 0.9247, 0.709, 0.7673], ["Mg", 0.662, 0.5922, 0.9334], ["Be", 0.9722, 0.4076, 0.8448], ["Mg", 0.0464, 0.4745, 0.787], ["O", 0.9252, 0.9488, 0.8562], ["Be", 0.1665, 0.3494, 0.6975], ["O", 0.5202, 0.5151, 0.6586], ["O", 0.6789, 0.952, 0.9163], ["Be", 0.461, 0.3355, 0.9453], ["Mg", 0.8494, 0.3366, 0.6773], ["O", 0.7097, 0.9615, 0.818], ["Mg", 0.0419, 0.705, 0.8957], ["Mg", 0.5154, 0.836, 0.8374], ["Be", 0.6144, 0.3055, 0.7849], ["O", 0.7917, 0.7776, 0.9155], ["O", 0.2289, 0.4354, 0.9015], ["Mg", 0.1466, 0.1472, 0.943], ["O", 0.3658, 0.8316, 0.8123], ["O", 0.6014, 0.5347, 0.863], ["Be", 0.6465, 0.7965, 0.6914], ["O", 0.6784, 0.3426, 0.6628]]}, "definitions": "The barrier for holes is the channel's valence edge less the insulator's, and that for electrons is the insulator's conduction edge less the channel's. By our own rule, the glass's valence edge passes over one filled level for every 20 anions, which in oxides usually puts it 0.2 to 0.7 eV under the highest, and with nitrogen can put it further. Its conduction edge passes over up to as many empty levels that are spread over fewer than ten atoms.", "run_times": ["r²SCAN and HSE06 on the channel's crystal (4 atoms): 11 s on 16 vCPUs (Intel Xeon).", "melt, quench and vibrations of the glass with PET-MAD, 6 runs (146 atoms): 2,640 to 3,391 s each on 4 vCPUs (AMD EPYC).", "r²SCAN relaxation of the glass in the DFT code, 6 runs (146 atoms): 229 to 534 s each on 16 vCPUs (AMD EPYC, Intel Xeon).", "levels of the glass in the DFT code, once with HSE06 and twice with dielectric-dependent PBE0, 6 runs (146 atoms): 226 to 505 s each on 16 vCPUs (AMD EPYC, Intel Xeon).", "melt and quench of the insulator on the channel with PET-MAD, 10 runs (331 atoms): 996 to 1,962 s each on 16 vCPUs (AMD EPYC, Intel Xeon).", "r²SCAN relaxation of the stack in the DFT code, 10 runs (421 atoms): 362 to 646 s each on 16 vCPUs (AMD EPYC, Intel Xeon)."]}